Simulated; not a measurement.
{"formula": "Ni2CoSe4", "space_group": "Imma", "property": "relaxed structure and formation energy", "method": {"name": "r²SCAN", "program": "dft", "known_error": "On compounds other than oxides and halides in our tests, it missed measured formation enthalpies by 0.06 eV per atom and volumes by 1.6% on average. Its competing phases and elements may have used any of our builds. Put on one zero, their energies agreed within 0.13 meV per atom in nine of ten, but about one magnetic run in fifty ended in another state."}, "notes": ["A learned potential took the relaxation's first steps, and DFT finished it. No distortion of lower symmetry was looked for, except any that an order of spins or orbitals brings, so the crystal may be unstable against one.", "The hull is built from a list of measured and predicted phases of these elements, in the same method. Most of those were relaxed by a learned potential and then loosely by DFT, which in a few left the potential's cell as it was.", "In our tests the cohesive energies of 22 transition metals missed by 0.4 eV per atom on average, and a compound carries its elements' errors in proportion.", "The states at the Fermi level are averaged over about 0.1 eV.", "A label such as Ni1 counts that element's sites, in the structure's order.", "The formation energy is relative to ferromagnetic fcc Ni, ferromagnetic fcc Co (lower in r²SCAN than its usual form) and trigonal Se."], "values": {"formation_energy_eV_per_atom": -0.376, "energy_above_hull_meV_per_atom": 0, "cohesive_energy_eV_per_atom": 3.82, "band_gap_eV": 0.0, "states_at_fermi_level_per_eV_per_atom": 0.42, "unenhanced_sommerfeld_coefficient_mJ_per_K2_per_mol_of_atoms": 0.98, "density_g_per_cm3": 6.8, "volume_Å3_per_atom": 17.17, "magnetic_order": "none", "dimensions_of_bonding": 3, "is_polar": false, "nearest_neighbours_Å": {"Ni–Se": 2.28, "Co–Se": 2.37}, "neighbours": {"Ni1": "6 Se at 2.40 Å [NiSe₆ octahedron, angles 85 to 95°]", "Ni2": "4 Se (2 at 2.28 and 2 at 2.30 Å) [NiSe₄ tetrahedron]", "Co": "6 Se at 2.37 Å [CoSe₆ octahedron, angles 86 to 94°]", "Se1": "2 Ni at 2.30 and 2.40 Å and 2 Co at 2.37 Å", "Se2": "3 Ni (1 at 2.28 and 2 at 2.40 Å) and 1 Co at 2.37 Å"}, "shortest_distances_of_other_pairs_Å": {"Co–Co": 3.47, "Ni–Co": 3.49, "Ni–Ni": 3.51}, "lowest_mixture_of_other_formulas": [{"formula": "Ni3Co3Se8", "space_group": "R-3m", "share_of_atoms": 0.5, "formation_energy_eV_per_atom": -0.373, "structure_is_from": "Alexandria"}, {"formula": "Ni5CoSe8", "space_group": "R-3m", "share_of_atoms": 0.5, "formation_energy_eV_per_atom": -0.372, "structure_is_from": "our own calculations"}], "energy_above_that_mixture_meV_per_atom": -3}, "structure": {"cell": {"a": 6.943, "b": 7.022, "c": 9.865}, "sites": [["Ni", "4a", 0, 0, 0], ["Ni", "4e", 0, 0.25, 0.626], ["Co", "4c", 0.25, 0.25, 0.25], ["Se", "8h", 0, 0.0205, 0.2429], ["Se", "8i", 0.2345, 0.25, 0.0101]], "relaxed_in": "r²SCAN", "before_relaxation": {"source": "a guess, made by putting other elements into another crystal's structure, and relaxing or resizing it with learned potentials", "space_group": "Imma", "cell": {"a": 6.949, "b": 7.017, "c": 9.869}, "sites": [["Ni", "4a", 0, 0, 0], ["Ni", "4e", 0, 0.25, 0.6255], ["Co", "4c", 0.25, 0.25, 0.25], ["Se", "8h", 0, 0.0201, 0.2427], ["Se", "8i", 0.2346, 0.25, 0.01]]}}, "notes_on_the_results": {"notes": ["Through its 6 Se, Ni1 shares edges with 2 Ni and 4 Co, and corners with 6 Ni (Ni–Se–Ni 121 to 122°). Through its 4 Se, Ni2 shares corners with 6 Ni (Ni–Se–Ni 121 to 122°) and 6 Co. Through its 6 Se, Co shares edges with 4 Ni and 2 Co, and corners with 6 Ni.", "Learned potentials relaxed some other structures of this formula and put them higher, and DFT didn't calculate them, so one may still be lower. The nearest are in space groups Cm and C2/m, and are estimated to lie about 55 and 70 meV per atom higher.", "The relaxed crystal is itself among the listed phases, one built by analogy with a form of Ni₂CoS₄.", "No lower state came from starting with parallel or opposed spins. The first, coarse run had moments, which died in the relaxation."]}, "run_times": {"relaxation_and_ground_state": ["The learned potential PET-OMat, first guess at the structure, which DFT may not use (14 atoms): 8 s on 4 vCPUs (AMD EPYC).", "r²SCAN single point, 4 runs (14 atoms): from 25 s to 39 s (both of those: 192 k-points, light settings) on 4 vCPUs (Intel Xeon), summing to 2.1 min.", "r²SCAN single point, 21 runs: from 9 s (14 atoms, 192 k-points, spin-polarised, light settings) to 2.6 min (28 atoms, 96 k-points, spin-polarised, light settings) on 16 vCPUs, summing to 13 min.", "r²SCAN relaxation, 2 runs (14 atoms, 180 k-points, spin-polarised, 5 steps): 25 to 35 s each on 16 vCPUs (Intel Xeon).", "r²SCAN single point, 2 runs (14 atoms, 192 k-points, spin-polarised, light settings): 2.4 to 4.7 min each on 16 vCPUs.", "r²SCAN single point with band energies (14 atoms, 192 k-points, bands at 176 k-points): 27 s on 16 vCPUs (Intel Xeon).", "Together these used 5.8 vCPU-hours."]}}